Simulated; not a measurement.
{"formula": "Sc6PtSn2", "space_group": "P-62m", "property": "electric field gradients and quadrupole couplings", "method": {"name": "r²SCAN", "program": "dft", "known_error": "These runs use the DFT code's usual PAW data, as the ground state did."}, "notes": ["The gradients are for atoms at rest. Vzz is the tensor's principal value of largest size. A coupling is the size of eQVzz/h, for the isotope's tabulated quadrupole moment Q (Stone, IAEA, INDC(NDS)-0833, 2021). A site's number counts its element's sites in the structure's order.", "Spin–orbit coupling is left out, which can move the gradients at and beside Pt and Sn. In our tests it moved some heavy elements' by next to nothing, and Bi's in Bi₂Se₃ by over half.", "We haven't compared a gradient at Pt with measurement, so the known error doesn't cover it.", "The gradients are those of the magnetic state, whose order, uneven filling of the orbitals or slight distortion can give a site a gradient or an asymmetry that the structure's symmetry forbids. Where it makes a site's atoms differ, the largest is given. An NQR line leaves out the hyperfine field of that order, which would split it.", "The remaining notes are on the crystal's structure and ground state.", "r²SCAN can give a metal moments that are too large, or that the real one lacks, and can choose the wrong order."], "caution": "Some of these results are doubtful; see the notes after them.", "structure": {"cell": {"a": 7.878, "c": 3.804}, "sites": [["Sc", "3f", 0.3957, 0, 0], ["Sc", "3g", 0.7544, 0, 0.5], ["Pt", "1a", 0, 0, 0], ["Sn", "2d", "1/3", "2/3", 0.5]], "relaxed_in": "r²SCAN", "starting_structure": "a calculated one from the Alexandria database"}, "values": {"sites": {"Sc1": {"Vzz_1e21_V_per_m2": 1.0, "asymmetry": 0.02, "isotope": "45Sc", "quadrupole_coupling_size_MHz": 5.31, "highest_NQR_line_MHz": 1.14}, "Sc2": {"Vzz_1e21_V_per_m2": 1.66, "asymmetry": 0.21, "isotope": "45Sc", "quadrupole_coupling_size_MHz": 8.83, "highest_NQR_line_MHz": 1.88}, "Pt": {"Vzz_1e21_V_per_m2": 35.5, "asymmetry": 0.0, "Vzz_axis": "along c"}, "Sn": {"Vzz_1e21_V_per_m2": 12.6, "asymmetry": 0.0}}}, "ground_state": {"method": "r²SCAN", "program": "dft", "energy_above_hull_meV_per_atom": 26, "magnetic_order": "ferromagnetic"}, "notes_on_the_results": {"notes": ["By Löwdin's projections in the DFT code, Pt's d orbitals hold 8.94 electrons, and dxy + dx²−y² − (dxz + dyz)/2 − dz² is +0.02, with z along the axis of Vzz. These counts move charge from anions to cations, so they compare only between sites with like neighbours, and to about 0.03 electron. A positive imbalance makes Vzz more positive, but uneven p orbitals, which aren't counted, often outweigh it.", "The gradient at Pt is what is left of large parts that cancel.", "At Sc1, Sc2 and Sn, a coarser mesh of k-points may change the gradient by up to a quarter, or by 0.04 × 10²¹ V/m² where it is small."]}, "run_times": {"this_property": ["r²SCAN single point with electric field gradients (9 atoms, 2,662 k-points, spin-polarised): 3.2 min on 16 vCPUs (Intel Xeon).", "r²SCAN single point with electric field gradients on a coarser k-mesh as a check (9 atoms, 1,088 k-points, spin-polarised): 6.5 min on 4 vCPUs (Intel Xeon).", "r²SCAN single point (9 atoms, 624 k-points, spin-polarised): 2.2 min on 4 vCPUs (AMD EPYC).", "Together these used 87 vCPU-minutes."]}}